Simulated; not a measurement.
{"material": "amorphous Si₀.₈B₀.₂O₀.₇₆N₀.₇₆ on GaN", "family": "amorphous insulators on GaN and silicon carbide", "design": {"channel": "GaN", "host": "Si", "guest": "B", "share": 0.2, "nitrogen": 0.5}, "what": "one periodic stack of amorphous Si₀.₈B₀.₂O₀.₇₆N₀.₇₆ and GaN(0001), with two interfaces", "formula": "Ga120B11H18N165O46Si44", "method": "Quenched from the melt with the learned potential PET-MAD, and partly relaxed in r²SCAN with the channel's inner planes held. The barriers use this stack's line-up, HSE06 edges for the channel, and dielectric-dependent PBE0 edges for the vibrating glass. The channel is two mirrored halves, whose backs are capped with hydrogen and face each other across a gap.", "check_against_measurements": {"summary": "Barriers for holes were compared with 18 photoemission values from three groups, mostly of simple oxides on GaN. A change of insulator within one group's values was 0.63 eV off, against 1.03 eV for predicting no change, but among the metal oxides alone it was hardly better than predicting no change. Barriers for electrons failed the same check (1.6 eV off, no better than no change), and oxynitrides, the interface's own dipole and the other properties are unchecked.", "properties": {"barrier for holes": {"bar": "missed, with an error in a change of 0.63 eV, where 0.5 was allowed and predicting no change gives 1.03", "least_change_taken_as_resolved": "0.65 eV"}}, "failed": {"barrier for electrons": "an error in a change of 1.63 eV, against a bar of 0.50 and 1.60 for predicting no change"}}, "known_limit": "Against 12 measured cases on GaN and SiC, ten of this method's conduction edges were within about 0.8 eV, as often high as low. MgO's was about 3 eV too low, and that of an oxide of Al and Ti 1.5 eV too high. So a change in the barrier for electrons between insulators was no better than predicting none.", "caveats": ["By our own rule, a cell is partly crystallised if its cations' strongest Bragg peak is over half a perfect crystal's. Glassy ones have 0.15 to 0.4 of it, and some lie between.", "The hybrid's gaps of these glasses can miss those of real films by about 2 eV either way. Silica's is 9.9 eV against a measured 8.9 (Afanas'ev and Stesmans, 2000), and MgO's barriers on GaN are 2.3 eV for holes and 0.1 for electrons, against a measured 1.2 and 2.8 (Supardan and colleagues, 2019)."], "against_photoemission": "This very pair wasn't compared. In the check's SiO₂ on GaN, the barrier for holes is within 0.1 eV of the median of 2 series of measurements (whose values span 1.2 eV). In the check's Si₃N₄ on GaN, the barrier for holes is 0.53 eV above one group's measured value. Nitrogen moves the valence edge, and this design may miss by another amount.", "quench_ps": 13.8, "partly_crystallised": false, "strongest_bragg_peak_of_the_cations": 0.185, "barriers_ev": {"electrons": 2.252, "holes": 1.295}, "r2scan_gap_at_one_k_point_ev": 0.19, "largest_force_left_ev_angstrom": 0.051, "structure_from_learned_potential": {"lattice_angstrom": [[9.567, 5.524, 0.0], [-9.567, 5.524, 0.0], [0.0, 0.0, 46.841]], "sites_fractional": [["Ga", 0.9875, 0.5012, 0.5999], ["Ga", 0.1859, 0.8446, 0.6033], ["Ga", 0.0059, 0.0009, 0.593], ["Ga", 0.1722, 0.3488, 0.5984], ["Ga", 0.335, 0.6753, 0.5982], ["Ga", 0.337, 0.1715, 0.5971], ["Ga", 0.5052, 0.5066, 0.5949], ["Ga", 0.6719, 0.8332, 0.5991], ["Ga", 0.5135, 0.0088, 0.5962], ["Ga", 0.6688, 0.3308, 0.5933], ["Ga", 0.8437, 0.6809, 0.5997], ["Ga", 0.8509, 0.1771, 0.5985], ["N", 0.1632, 0.6689, 0.5882], ["N", 0.3443, 0.0065, 0.5851], ["N", 0.1688, 0.1758, 0.5859], ["N", 0.3399, 0.5106, 0.5843], ["N", 0.5057, 0.8378, 0.5853], ["N", 0.5034, 0.3373, 0.5848], ["N", 0.6741, 0.6713, 0.5848], ["N", 0.8381, 0.0024, 0.586], ["N", 0.6791, 0.1697, 0.5834], ["N", 0.8295, 0.5079, 0.5838], ["N", 0.0185, 0.8403, 0.5854], ["N", 0.0059, 0.3463, 0.5843], ["Ga", 0.1655, 0.667, 0.5444], ["Ga", 0.3336, 0.9994, 0.5432], ["Ga", 0.1677, 0.1691, 0.5428], ["Ga", 0.3334, 0.5014, 0.5426], ["Ga", 0.5006, 0.8333, 0.5431], ["Ga", 0.5001, 0.3337, 0.5423], ["Ga", 0.6687, 0.6678, 0.5429], ["Ga", 0.8325, 0.0003, 0.5429], ["Ga", 0.6681, 0.1662, 0.5419], ["Ga", 0.834, 0.502, 0.5424], ["Ga", 0.0028, 0.8326, 0.5431], ["Ga", 0.0007, 0.3355, 0.543], ["N", 0.0, 0.5, 0.5299], ["N", 0.1667, 0.8333, 0.5299], ["N", 0.0, 0.0, 0.5299], ["N", 0.1667, 0.3333, 0.5299], ["N", 0.3333, 0.6667, 0.5299], ["N", 0.3333, 0.1667, 0.5299], ["N", 0.5, 0.5, 0.5299], ["N", 0.6667, 0.8333, 0.5299], ["N", 0.5, 0.0, 0.5299], ["N", 0.6667, 0.3333, 0.5299], ["N", 0.8333, 0.6667, 0.5299], ["N", 0.8333, 0.1667, 0.5299], ["Ga", 0.0, 0.5, 0.4881], ["Ga", 0.1667, 0.8333, 0.4881], ["Ga", 0.0, 0.0, 0.4881], ["Ga", 0.1667, 0.3333, 0.4881], ["Ga", 0.3333, 0.6667, 0.4881], ["Ga", 0.3333, 0.1667, 0.4881], ["Ga", 0.5, 0.5, 0.4881], ["Ga", 0.6667, 0.8333, 0.4881], ["Ga", 0.5, 0.0, 0.4881], ["Ga", 0.6667, 0.3333, 0.4881], ["Ga", 0.8333, 0.6667, 0.4881], ["Ga", 0.8333, 0.1667, 0.4881], ["N", 0.1667, 0.6667, 0.4744], ["N", 0.3333, 1.0, 0.4744], ["N", 0.1667, 0.1667, 0.4744], ["N", 0.3333, 0.5, 0.4744], ["N", 0.5, 0.8333, 0.4744], ["N", 0.5, 0.3333, 0.4744], ["N", 0.6667, 0.6667, 0.4744], ["N", 0.8333, 1.0, 0.4744], ["N", 0.6667, 0.1667, 0.4744], ["N", 0.8333, 0.5, 0.4744], ["N", 0.0, 0.8333, 0.4744], ["N", 1.0, 0.3333, 0.4744], ["Ga", 0.1667, 0.6667, 0.4327], ["Ga", 0.3333, 1.0, 0.4327], ["Ga", 0.1667, 0.1667, 0.4327], ["Ga", 0.3333, 0.5, 0.4327], ["Ga", 0.5, 0.8333, 0.4327], ["Ga", 0.5, 0.3333, 0.4327], ["Ga", 0.6667, 0.6667, 0.4327], ["Ga", 0.8333, 1.0, 0.4327], ["Ga", 0.6667, 0.1667, 0.4327], ["Ga", 0.8333, 0.5, 0.4327], ["Ga", 0.0, 0.8333, 0.4327], ["Ga", 1.0, 0.3333, 0.4327], ["N", 0.0, 0.5, 0.419], ["N", 0.1667, 0.8333, 0.419], ["N", 0.0, 0.0, 0.419], ["N", 0.1667, 0.3333, 0.419], ["N", 0.3333, 0.6667, 0.419], ["N", 0.3333, 0.1667, 0.419], ["N", 0.5, 0.5, 0.419], ["N", 0.6667, 0.8333, 0.419], ["N", 0.5, 0.0, 0.419], ["N", 0.6667, 0.3333, 0.419], ["N", 0.8333, 0.6667, 0.419], ["N", 0.8333, 0.1667, 0.419], ["Ga", 0.0, 0.5, 0.3772], ["Ga", 0.1667, 0.8333, 0.3772], ["Ga", 0.0, 0.0, 0.3772], ["Ga", 0.1667, 0.3333, 0.3772], ["Ga", 0.3333, 0.6667, 0.3772], ["Ga", 0.3333, 0.1667, 0.3772], ["Ga", 0.5, 0.5, 0.3772], ["Ga", 0.6667, 0.8333, 0.3772], ["Ga", 0.5, 0.0, 0.3772], ["Ga", 0.6667, 0.3333, 0.3772], ["Ga", 0.8333, 0.6667, 0.3772], ["Ga", 0.8333, 0.1667, 0.3772], ["N", 0.1667, 0.6667, 0.3635], ["N", 0.3333, 1.0, 0.3635], ["N", 0.1667, 0.1667, 0.3635], ["N", 0.3333, 0.5, 0.3635], ["N", 0.5, 0.8333, 0.3635], ["N", 0.5, 0.3333, 0.3635], ["N", 0.6667, 0.6667, 0.3635], ["N", 0.8333, 1.0, 0.3635], ["N", 0.6667, 0.1667, 0.3635], ["N", 0.8333, 0.5, 0.3635], ["N", 0.0, 0.8333, 0.3635], ["N", 1.0, 0.3333, 0.3635], ["H", 0.3333, 1.0, 0.3418], ["H", 0.1667, 0.1667, 0.3418], ["H", 0.3333, 0.5, 0.3418], ["H", 0.5, 0.8333, 0.3418], ["H", 0.6667, 0.6667, 0.3418], ["H", 0.6667, 0.1667, 0.3418], ["H", 0.8333, 0.5, 0.3418], ["H", 0.0, 0.8333, 0.3418], ["H", 1.0, 0.3333, 0.3418], ["Ga", 0.0008, 0.505, 0.9997], ["Ga", 0.1715, 0.8276, 0.9989], ["Ga", 0.015, 0.9993, 0.0023], ["Ga", 0.1506, 0.3156, 0.9969], ["Ga", 0.3303, 0.6584, 0.9951], ["Ga", 0.3343, 0.1526, 0.9979], ["Ga", 0.4942, 0.4943, 0.9987], ["Ga", 0.6686, 0.8303, 0.0059], ["Ga", 0.499, 0.9906, 0.0009], ["Ga", 0.6593, 0.3252, 0.0007], ["Ga", 0.8326, 0.6627, 0.0037], ["Ga", 0.8297, 0.1621, 0.9999], ["N", 0.1705, 0.6608, 0.0136], ["N", 0.3333, 0.9912, 0.015], ["N", 0.1752, 0.1699, 0.0151], ["N", 0.3234, 0.4895, 0.0105], ["N", 0.4952, 0.8211, 0.0141], ["N", 0.4962, 0.3285, 0.0122], ["N", 0.6638, 0.6588, 0.0148], ["N", 0.8414, 0.9985, 0.0143], ["N", 0.6636, 0.1622, 0.0135], ["N", 0.8268, 0.4916, 0.0138], ["N", 0.0017, 0.8244, 0.0139], ["N", 0.9946, 0.333, 0.012], ["Ga", 0.1684, 0.6665, 0.0548], ["Ga", 0.3328, 0.9993, 0.0556], ["Ga", 0.1693, 0.1689, 0.0557], ["Ga", 0.331, 0.4987, 0.0536], ["Ga", 0.4968, 0.8308, 0.0557], ["Ga", 0.4984, 0.3322, 0.0547], ["Ga", 0.6656, 0.6644, 0.0565], ["Ga", 0.8359, 0.0011, 0.056], ["Ga", 0.6662, 0.166, 0.0555], ["Ga", 0.8328, 0.4981, 0.0559], ["Ga", 0.0016, 0.8328, 0.0558], ["Ga", 0.0005, 0.3339, 0.0546], ["N", 0.0, 0.5, 0.0691], ["N", 0.1667, 0.8333, 0.0691], ["N", 0.0, 0.0, 0.0691], ["N", 0.1667, 0.3333, 0.0691], ["N", 0.3333, 0.6667, 0.0691], ["N", 0.3333, 0.1667, 0.0691], ["N", 0.5, 0.5, 0.0691], ["N", 0.6667, 0.8333, 0.0691], ["N", 0.5, 0.0, 0.0691], ["N", 0.6667, 0.3333, 0.0691], ["N", 0.8333, 0.6667, 0.0691], ["N", 0.8333, 0.1667, 0.0691], ["Ga", 0.0, 0.5, 0.1109], ["Ga", 0.1667, 0.8333, 0.1109], ["Ga", 0.0, 0.0, 0.1109], ["Ga", 0.1667, 0.3333, 0.1109], ["Ga", 0.3333, 0.6667, 0.1109], ["Ga", 0.3333, 0.1667, 0.1109], ["Ga", 0.5, 0.5, 0.1109], ["Ga", 0.6667, 0.8333, 0.1109], ["Ga", 0.5, 0.0, 0.1109], ["Ga", 0.6667, 0.3333, 0.1109], ["Ga", 0.8333, 0.6667, 0.1109], ["Ga", 0.8333, 0.1667, 0.1109], ["N", 0.1667, 0.6667, 0.1246], ["N", 0.3333, 1.0, 0.1246], ["N", 0.1667, 0.1667, 0.1246], ["N", 0.3333, 0.5, 0.1246], ["N", 0.5, 0.8333, 0.1246], ["N", 0.5, 0.3333, 0.1246], ["N", 0.6667, 0.6667, 0.1246], ["N", 0.8333, 1.0, 0.1246], ["N", 0.6667, 0.1667, 0.1246], ["N", 0.8333, 0.5, 0.1246], ["N", 0.0, 0.8333, 0.1246], ["N", 1.0, 0.3333, 0.1246], ["Ga", 0.1667, 0.6667, 0.1663], ["Ga", 0.3333, 1.0, 0.1663], ["Ga", 0.1667, 0.1667, 0.1663], ["Ga", 0.3333, 0.5, 0.1663], ["Ga", 0.5, 0.8333, 0.1663], ["Ga", 0.5, 0.3333, 0.1663], ["Ga", 0.6667, 0.6667, 0.1663], ["Ga", 0.8333, 1.0, 0.1663], ["Ga", 0.6667, 0.1667, 0.1663], ["Ga", 0.8333, 0.5, 0.1663], ["Ga", 0.0, 0.8333, 0.1663], ["Ga", 1.0, 0.3333, 0.1663], ["N", 0.0, 0.5, 0.18], ["N", 0.1667, 0.8333, 0.18], ["N", 0.0, 0.0, 0.18], ["N", 0.1667, 0.3333, 0.18], ["N", 0.3333, 0.6667, 0.18], ["N", 0.3333, 0.1667, 0.18], ["N", 0.5, 0.5, 0.18], ["N", 0.6667, 0.8333, 0.18], ["N", 0.5, 0.0, 0.18], ["N", 0.6667, 0.3333, 0.18], ["N", 0.8333, 0.6667, 0.18], ["N", 0.8333, 0.1667, 0.18], ["Ga", 0.0, 0.5, 0.2218], ["Ga", 0.1667, 0.8333, 0.2218], ["Ga", 0.0, 0.0, 0.2218], ["Ga", 0.1667, 0.3333, 0.2218], ["Ga", 0.3333, 0.6667, 0.2218], ["Ga", 0.3333, 0.1667, 0.2218], ["Ga", 0.5, 0.5, 0.2218], ["Ga", 0.6667, 0.8333, 0.2218], ["Ga", 0.5, 0.0, 0.2218], ["Ga", 0.6667, 0.3333, 0.2218], ["Ga", 0.8333, 0.6667, 0.2218], ["Ga", 0.8333, 0.1667, 0.2218], ["N", 0.1667, 0.6667, 0.2355], ["N", 0.3333, 1.0, 0.2355], ["N", 0.1667, 0.1667, 0.2355], ["N", 0.3333, 0.5, 0.2355], ["N", 0.5, 0.8333, 0.2355], ["N", 0.5, 0.3333, 0.2355], ["N", 0.6667, 0.6667, 0.2355], ["N", 0.8333, 1.0, 0.2355], ["N", 0.6667, 0.1667, 0.2355], ["N", 0.8333, 0.5, 0.2355], ["N", 0.0, 0.8333, 0.2355], ["N", 1.0, 0.3333, 0.2355], ["H", 0.3333, 1.0, 0.2572], ["H", 0.1667, 0.1667, 0.2572], ["H", 0.3333, 0.5, 0.2572], ["H", 0.5, 0.8333, 0.2572], ["H", 0.6667, 0.6667, 0.2572], ["H", 0.6667, 0.1667, 0.2572], ["H", 0.8333, 0.5, 0.2572], ["H", 0.0, 0.8333, 0.2572], ["H", 1.0, 0.3333, 0.2572], ["O", 0.0661, 0.7832, 0.9168], ["Si", 0.7936, 0.8138, 0.6578], ["Si", 0.9682, 0.4872, 0.8951], ["Si", 0.0339, 0.3133, 0.6581], ["O", 0.3516, 0.2856, 0.7865], ["N", 0.0722, 0.1788, 0.875], ["O", 0.1251, 0.0132, 0.97], ["Si", 0.0376, 0.9389, 0.8418], ["Si", 0.7648, 0.5734, 0.6885], ["N", 0.1912, 0.7188, 0.6937], ["O", 0.4716, 0.5203, 0.7357], ["N", 0.7907, 0.051, 0.8511], ["N", 0.6784, 0.4837, 0.6568], ["N", 0.3665, 0.7038, 0.6413], ["Si", 0.0862, 0.6833, 0.845], ["Si", 0.6437, 0.3318, 0.9208], ["B", 0.5405, 0.4698, 0.6576], ["N", 0.8175, 0.4613, 0.9139], ["N", 0.6823, 0.9475, 0.9143], ["B", 0.7848, 0.9041, 0.9214], ["Si", 0.833, 0.5233, 0.9486], ["O", 0.6566, 0.1731, 0.8429], ["Si", 0.5429, 0.8536, 0.6515], ["N", 0.0607, 0.5436, 0.7317], ["N", 0.1028, 0.0219, 0.7686], ["N", 0.5268, 0.5378, 0.9585], ["Si", 0.3674, 0.936, 0.7652], ["N", 0.0628, 0.2137, 0.9596], ["Si", 0.2906, 0.5853, 0.9212], ["Si", 0.2552, 0.1169, 0.7916], ["N", 0.4197, 0.1233, 0.8591], ["Si", 0.5088, 0.6745, 0.8139], ["Si", 0.2804, 0.0447, 0.6576], ["B", 0.6487, 0.056, 0.8537], ["O", 0.3231, 0.4544, 0.9166], ["Si", 0.0749, 0.4065, 0.7458], ["Si", 0.0371, 0.5616, 0.6955], ["N", 0.7267, 0.1853, 0.6877], ["N", 0.5548, 0.3076, 0.8224], ["O", 0.2285, 0.0336, 0.7252], ["O", 0.3527, 0.0537, 0.7812], ["O", 0.6168, 0.7862, 0.7904], ["O", 0.4798, 0.9132, 0.7828], ["N", 0.6905, 0.2354, 0.7471], ["Si", 0.9637, 0.2233, 0.8638], ["O", 0.5184, 0.3676, 0.916], ["N", 0.4107, 0.7038, 0.8333], ["Si", 0.3733, 0.9716, 0.9488], ["O", 0.9202, 0.6002, 0.6878], ["N", 0.9881, 0.5755, 0.9625], ["O", 0.2064, 0.4145, 0.7287], ["Si", 0.5113, 0.3891, 0.8005], ["N", 0.1818, 0.4068, 0.6374], ["Si", 0.3565, 0.5479, 0.7205], ["Si", 0.5119, 0.4229, 0.7166], ["N", 0.5111, 0.9596, 0.9603], ["B", 0.544, 0.2068, 0.8401], ["O", 0.3182, 0.6288, 0.9547], ["Si", 0.8091, 0.2391, 0.7718], ["Si", 0.4921, 0.8736, 0.7191], ["O", 0.3388, 0.1718, 0.6355], ["O", 0.9057, 0.9948, 0.9345], ["B", 0.1286, 0.1083, 0.8883], ["O", 0.0917, 0.5729, 0.8221], ["N", 0.7688, 0.0759, 0.787], ["O", 0.6035, 0.1869, 0.905], ["B", 0.1169, 0.0291, 0.7375], ["O", 0.6534, 0.803, 0.8652], ["N", 0.1568, 0.9958, 0.8719], ["O", 0.0246, 0.4308, 0.6781], ["O", 0.3177, 0.2852, 0.9569], ["O", 0.0659, 0.2206, 0.6807], ["O", 0.6878, 0.3695, 0.9574], ["Si", 0.9521, 0.8973, 0.7833], ["N", 0.3713, 0.7028, 0.7307], ["O", 0.8963, 0.5005, 0.6359], ["N", 0.9205, 0.2534, 0.741], ["O", 0.1338, 0.022, 0.6703], ["O", 0.8777, 0.7786, 0.6342], ["N", 0.6483, 0.4658, 0.7733], ["Si", 0.8696, 0.0853, 0.8159], ["N", 0.7085, 0.7479, 0.9158], ["N", 0.8627, 0.3728, 0.7927], ["N", 0.9287, 0.9694, 0.8126], ["O", 0.3976, 0.0952, 0.6828], ["B", 0.7836, 0.9123, 0.8604], ["O", 0.4033, 0.1181, 0.9629], ["O", 0.2415, 0.7742, 0.8591], ["O", 0.8786, 0.9685, 0.6713], ["Si", 0.2138, 0.7014, 0.7311], ["N", 0.3434, 0.9694, 0.9118], ["Si", 0.1642, 0.146, 0.9495], ["O", 0.8944, 0.8942, 0.8623], ["N", 0.8824, 0.2123, 0.6387], ["Si", 0.7246, 0.1727, 0.6525], ["O", 0.6348, 0.9196, 0.7388], ["Si", 0.5889, 0.7852, 0.8979], ["Si", 0.6703, 0.6848, 0.9497], ["B", 0.2786, 0.0749, 0.8515], ["B", 0.7527, 0.6041, 0.7737], ["O", 0.94, 0.3385, 0.8799], ["Si", 0.3918, 0.1007, 0.7172], ["Si", 0.657, 0.9742, 0.9493], ["O", 0.4719, 0.5052, 0.6359], ["Si", 0.3922, 0.7777, 0.8627], ["Si", 0.3387, 0.5318, 0.6504], ["N", 0.2282, 0.8249, 0.9605], ["N", 0.2027, 0.068, 0.8257], ["Si", 0.6262, 0.9223, 0.7745], ["O", 0.5943, 0.0175, 0.6369], ["N", 0.1679, 0.0893, 0.9162], ["O", 0.1238, 0.4313, 0.7796], ["N", 0.8518, 0.7363, 0.7731], ["Si", 0.3032, 0.795, 0.6663], ["O", 0.6795, 0.284, 0.636], ["O", 0.7544, 0.7142, 0.6862], ["Si", 0.0181, 0.4274, 0.8049], ["O", 0.2173, 0.7945, 0.7585], ["Si", 0.1149, 0.6933, 0.9395], ["O", 0.0164, 0.0284, 0.7204], ["O", 0.5106, 0.5335, 0.8101], ["N", 0.4651, 0.4485, 0.6835], ["N", 0.6568, 0.8099, 0.6402], ["N", 0.1266, 0.5732, 0.9145], ["O", 0.6697, 0.8234, 0.9653], ["Si", 0.421, 0.412, 0.9357], ["Si", 0.1775, 0.9426, 0.9065], ["N", 0.4711, 0.2653, 0.731], ["O", 0.801, 0.6535, 0.9595], ["Si", 0.0284, 0.0617, 0.6861], ["N", 0.3871, 0.5272, 0.6846], ["N", 0.4108, 0.7058, 0.8957], ["N", 0.434, 0.9828, 0.731], ["N", 0.2607, 0.8895, 0.6432], ["Si", 0.4696, 0.0582, 0.8874], ["B", 0.9248, 0.1164, 0.9511], ["Si", 0.7836, 0.22, 0.7195], ["N", 0.6882, 0.4796, 0.7177], ["Si", 0.6411, 0.3573, 0.7452], ["O", 0.9837, 0.2603, 0.8263], ["O", 0.0324, 0.7883, 0.8321], ["N", 0.5235, 0.9553, 0.8684], ["B", 0.7604, 0.4293, 0.6431], ["N", 0.803, 0.1172, 0.9605], ["N", 0.476, 0.8677, 0.6827], ["O", 0.9747, 0.5846, 0.8685]]}, "structure_after_r2scan": {"lattice_angstrom": [[9.567, 5.524, 0.0], [-9.567, 5.524, 0.0], [0.0, 0.0, 46.841]], "sites_fractional": [["Ga", 0.9843, 0.4982, 0.6003], ["Ga", 0.1778, 0.8432, 0.6031], ["Ga", 0.0117, 0.0106, 0.6068], ["Ga", 0.1701, 0.3439, 0.5983], ["Ga", 0.3323, 0.6737, 0.5984], ["Ga", 0.3321, 0.1703, 0.5975], ["Ga", 0.5039, 0.5057, 0.5953], ["Ga", 0.6734, 0.8361, 0.5992], ["Ga", 0.5094, 0.0065, 0.5963], ["Ga", 0.667, 0.3291, 0.5937], ["Ga", 0.8433, 0.6816, 0.5995], ["Ga", 0.8485, 0.1711, 0.5988], ["N", 0.1609, 0.6668, 0.5885], ["N", 0.3413, 0.0051, 0.5853], ["N", 0.1744, 0.1817, 0.5846], ["N", 0.3389, 0.5111, 0.5847], ["N", 0.5022, 0.8359, 0.5857], ["N", 0.5028, 0.3367, 0.5852], ["N", 0.6715, 0.6707, 0.5849], ["N", 0.8349, 0.0011, 0.5856], ["N", 0.676, 0.168, 0.5839], ["N", 0.8272, 0.5052, 0.584], ["N", 0.014, 0.8394, 0.5862], ["N", 0.003, 0.3437, 0.5847], ["Ga", 0.1645, 0.6672, 0.5448], ["Ga", 0.3329, 0.9996, 0.5436], ["Ga", 0.1655, 0.1672, 0.544], ["Ga", 0.3326, 0.5005, 0.5431], ["Ga", 0.5011, 0.8333, 0.5435], ["Ga", 0.499, 0.3329, 0.5428], ["Ga", 0.6689, 0.6682, 0.5432], ["Ga", 0.8348, 0.0001, 0.5444], ["Ga", 0.6686, 0.1657, 0.5424], ["Ga", 0.834, 0.5026, 0.5428], ["Ga", 0.0031, 0.8359, 0.545], ["Ga", 0.0002, 0.3347, 0.5434], ["N", 0.0, 0.5, 0.5299], ["N", 0.1667, 0.8333, 0.5299], ["N", 0.0, 0.0, 0.5299], ["N", 0.1667, 0.3333, 0.5299], ["N", 0.3333, 0.6667, 0.5299], ["N", 0.3333, 0.1667, 0.5299], ["N", 0.5, 0.5, 0.5299], ["N", 0.6667, 0.8333, 0.5299], ["N", 0.5, 0.0, 0.5299], ["N", 0.6667, 0.3333, 0.5299], ["N", 0.8333, 0.6667, 0.5299], ["N", 0.8333, 0.1667, 0.5299], ["Ga", 0.0, 0.5, 0.4881], ["Ga", 0.1667, 0.8333, 0.4881], ["Ga", 0.0, 0.0, 0.4881], ["Ga", 0.1667, 0.3333, 0.4881], ["Ga", 0.3333, 0.6667, 0.4881], ["Ga", 0.3333, 0.1667, 0.4881], ["Ga", 0.5, 0.5, 0.4881], ["Ga", 0.6667, 0.8333, 0.4881], ["Ga", 0.5, 0.0, 0.4881], ["Ga", 0.6667, 0.3333, 0.4881], ["Ga", 0.8333, 0.6667, 0.4881], ["Ga", 0.8333, 0.1667, 0.4881], ["N", 0.1667, 0.6667, 0.4744], ["N", 0.3333, 1.0, 0.4744], ["N", 0.1667, 0.1667, 0.4744], ["N", 0.3333, 0.5, 0.4744], ["N", 0.5, 0.8333, 0.4744], ["N", 0.5, 0.3333, 0.4744], ["N", 0.6667, 0.6667, 0.4744], ["N", 0.8333, 1.0, 0.4744], ["N", 0.6667, 0.1667, 0.4744], ["N", 0.8333, 0.5, 0.4744], ["N", 0.0, 0.8333, 0.4744], ["N", 1.0, 0.3333, 0.4744], ["Ga", 0.1667, 0.6667, 0.4327], ["Ga", 0.3333, 1.0, 0.4327], ["Ga", 0.1667, 0.1667, 0.4327], ["Ga", 0.3333, 0.5, 0.4327], ["Ga", 0.5, 0.8333, 0.4327], ["Ga", 0.5, 0.3333, 0.4327], ["Ga", 0.6667, 0.6667, 0.4327], ["Ga", 0.8333, 1.0, 0.4327], ["Ga", 0.6667, 0.1667, 0.4327], ["Ga", 0.8333, 0.5, 0.4327], ["Ga", 0.0, 0.8333, 0.4327], ["Ga", 1.0, 0.3333, 0.4327], ["N", 0.0, 0.5, 0.419], ["N", 0.1667, 0.8333, 0.419], ["N", 0.0, 0.0, 0.419], ["N", 0.1667, 0.3333, 0.419], ["N", 0.3333, 0.6667, 0.419], ["N", 0.3333, 0.1667, 0.419], ["N", 0.5, 0.5, 0.419], ["N", 0.6667, 0.8333, 0.419], ["N", 0.5, 0.0, 0.419], ["N", 0.6667, 0.3333, 0.419], ["N", 0.8333, 0.6667, 0.419], ["N", 0.8333, 0.1667, 0.419], ["Ga", 0.0, 0.5, 0.3772], ["Ga", 0.1667, 0.8333, 0.3772], ["Ga", 0.0, 0.0, 0.3772], ["Ga", 0.1667, 0.3333, 0.3772], ["Ga", 0.3333, 0.6667, 0.3772], ["Ga", 0.3333, 0.1667, 0.3772], ["Ga", 0.5, 0.5, 0.3772], ["Ga", 0.6667, 0.8333, 0.3772], ["Ga", 0.5, 0.0, 0.3772], ["Ga", 0.6667, 0.3333, 0.3772], ["Ga", 0.8333, 0.6667, 0.3772], ["Ga", 0.8333, 0.1667, 0.3772], ["N", 0.1667, 0.6667, 0.3635], ["N", 0.3333, 1.0, 0.3635], ["N", 0.1667, 0.1667, 0.3635], ["N", 0.3333, 0.5, 0.3635], ["N", 0.5, 0.8333, 0.3635], ["N", 0.5, 0.3333, 0.3635], ["N", 0.6667, 0.6667, 0.3635], ["N", 0.8333, 1.0, 0.3635], ["N", 0.6667, 0.1667, 0.3635], ["N", 0.8333, 0.5, 0.3635], ["N", 0.0, 0.8333, 0.3635], ["N", 1.0, 0.3333, 0.3635], ["H", 0.3333, 1.0, 0.3418], ["H", 0.1667, 0.1667, 0.3418], ["H", 0.3333, 0.5, 0.3418], ["H", 0.5, 0.8333, 0.3418], ["H", 0.6667, 0.6667, 0.3418], ["H", 0.6667, 0.1667, 0.3418], ["H", 0.8333, 0.5, 0.3418], ["H", 0.0, 0.8333, 0.3418], ["H", 1.0, 0.3333, 0.3418], ["Ga", 0.9985, 0.5062, 0.9998], ["Ga", 0.1693, 0.8286, 0.9991], ["Ga", 0.0124, 0.0, 0.0026], ["Ga", 0.1485, 0.3163, 0.9971], ["Ga", 0.3275, 0.6586, 0.9956], ["Ga", 0.3314, 0.1539, 0.9979], ["Ga", 0.4921, 0.4955, 0.9992], ["Ga", 0.6667, 0.8319, 0.006], ["Ga", 0.4961, 0.9913, 0.001], ["Ga", 0.657, 0.3259, 0.0009], ["Ga", 0.8306, 0.6635, 0.0038], ["Ga", 0.8275, 0.1632, 0.0002], ["N", 0.1684, 0.6617, 0.0138], ["N", 0.3314, 0.9923, 0.0152], ["N", 0.1735, 0.1708, 0.0153], ["N", 0.3214, 0.49, 0.011], ["N", 0.4934, 0.8224, 0.0144], ["N", 0.4942, 0.3294, 0.0125], ["N", 0.6623, 0.6605, 0.015], ["N", 0.84, 0.9996, 0.0145], ["N", 0.6611, 0.1628, 0.0138], ["N", 0.8244, 0.4926, 0.0141], ["N", 0.9997, 0.8251, 0.0142], ["N", 0.9926, 0.3339, 0.0123], ["Ga", 0.1681, 0.6666, 0.055], ["Ga", 0.3326, 0.9995, 0.0557], ["Ga", 0.1692, 0.1691, 0.0558], ["Ga", 0.3304, 0.4987, 0.0537], ["Ga", 0.4965, 0.831, 0.0557], ["Ga", 0.4982, 0.3323, 0.0547], ["Ga", 0.6654, 0.6647, 0.0565], ["Ga", 0.8357, 0.0012, 0.0561], ["Ga", 0.6657, 0.1662, 0.0556], ["Ga", 0.8325, 0.4983, 0.0559], ["Ga", 0.0013, 0.8328, 0.0559], ["Ga", 0.0002, 0.3341, 0.0546], ["N", 0.0, 0.5, 0.0691], ["N", 0.1667, 0.8333, 0.0691], ["N", 0.0, 0.0, 0.0691], ["N", 0.1667, 0.3333, 0.0691], ["N", 0.3333, 0.6667, 0.0691], ["N", 0.3333, 0.1667, 0.0691], ["N", 0.5, 0.5, 0.0691], ["N", 0.6667, 0.8333, 0.0691], ["N", 0.5, 0.0, 0.0691], ["N", 0.6667, 0.3333, 0.0691], ["N", 0.8333, 0.6667, 0.0691], ["N", 0.8333, 0.1667, 0.0691], ["Ga", 0.0, 0.5, 0.1109], ["Ga", 0.1667, 0.8333, 0.1109], ["Ga", 0.0, 0.0, 0.1109], ["Ga", 0.1667, 0.3333, 0.1109], ["Ga", 0.3333, 0.6667, 0.1109], ["Ga", 0.3333, 0.1667, 0.1109], ["Ga", 0.5, 0.5, 0.1109], ["Ga", 0.6667, 0.8333, 0.1109], ["Ga", 0.5, 0.0, 0.1109], ["Ga", 0.6667, 0.3333, 0.1109], ["Ga", 0.8333, 0.6667, 0.1109], ["Ga", 0.8333, 0.1667, 0.1109], ["N", 0.1667, 0.6667, 0.1246], ["N", 0.3333, 1.0, 0.1246], ["N", 0.1667, 0.1667, 0.1246], ["N", 0.3333, 0.5, 0.1246], ["N", 0.5, 0.8333, 0.1246], ["N", 0.5, 0.3333, 0.1246], ["N", 0.6667, 0.6667, 0.1246], ["N", 0.8333, 1.0, 0.1246], ["N", 0.6667, 0.1667, 0.1246], ["N", 0.8333, 0.5, 0.1246], ["N", 0.0, 0.8333, 0.1246], ["N", 1.0, 0.3333, 0.1246], ["Ga", 0.1667, 0.6667, 0.1663], ["Ga", 0.3333, 1.0, 0.1663], ["Ga", 0.1667, 0.1667, 0.1663], ["Ga", 0.3333, 0.5, 0.1663], ["Ga", 0.5, 0.8333, 0.1663], ["Ga", 0.5, 0.3333, 0.1663], ["Ga", 0.6667, 0.6667, 0.1663], ["Ga", 0.8333, 1.0, 0.1663], ["Ga", 0.6667, 0.1667, 0.1663], ["Ga", 0.8333, 0.5, 0.1663], ["Ga", 0.0, 0.8333, 0.1663], ["Ga", 1.0, 0.3333, 0.1663], ["N", 0.0, 0.5, 0.18], ["N", 0.1667, 0.8333, 0.18], ["N", 0.0, 0.0, 0.18], ["N", 0.1667, 0.3333, 0.18], ["N", 0.3333, 0.6667, 0.18], ["N", 0.3333, 0.1667, 0.18], ["N", 0.5, 0.5, 0.18], ["N", 0.6667, 0.8333, 0.18], ["N", 0.5, 0.0, 0.18], ["N", 0.6667, 0.3333, 0.18], ["N", 0.8333, 0.6667, 0.18], ["N", 0.8333, 0.1667, 0.18], ["Ga", 0.0, 0.5, 0.2218], ["Ga", 0.1667, 0.8333, 0.2218], ["Ga", 0.0, 0.0, 0.2218], ["Ga", 0.1667, 0.3333, 0.2218], ["Ga", 0.3333, 0.6667, 0.2218], ["Ga", 0.3333, 0.1667, 0.2218], ["Ga", 0.5, 0.5, 0.2218], ["Ga", 0.6667, 0.8333, 0.2218], ["Ga", 0.5, 0.0, 0.2218], ["Ga", 0.6667, 0.3333, 0.2218], ["Ga", 0.8333, 0.6667, 0.2218], ["Ga", 0.8333, 0.1667, 0.2218], ["N", 0.1667, 0.6667, 0.2355], ["N", 0.3333, 1.0, 0.2355], ["N", 0.1667, 0.1667, 0.2355], ["N", 0.3333, 0.5, 0.2355], ["N", 0.5, 0.8333, 0.2355], ["N", 0.5, 0.3333, 0.2355], ["N", 0.6667, 0.6667, 0.2355], ["N", 0.8333, 1.0, 0.2355], ["N", 0.6667, 0.1667, 0.2355], ["N", 0.8333, 0.5, 0.2355], ["N", 0.0, 0.8333, 0.2355], ["N", 1.0, 0.3333, 0.2355], ["H", 0.3333, 1.0, 0.2572], ["H", 0.1667, 0.1667, 0.2572], ["H", 0.3333, 0.5, 0.2572], ["H", 0.5, 0.8333, 0.2572], ["H", 0.6667, 0.6667, 0.2572], ["H", 0.6667, 0.1667, 0.2572], ["H", 0.8333, 0.5, 0.2572], ["H", 0.0, 0.8333, 0.2572], ["H", 1.0, 0.3333, 0.2572], ["O", 0.058, 0.7828, 0.9176], ["Si", 0.7851, 0.8003, 0.6581], ["Si", 0.961, 0.4854, 0.8953], ["Si", 0.0269, 0.3052, 0.658], ["O", 0.3417, 0.2777, 0.7864], ["N", 0.0635, 0.1778, 0.8759], ["O", 0.12, 0.0141, 0.9703], ["Si", 0.0276, 0.9351, 0.842], ["Si", 0.7532, 0.5638, 0.6891], ["N", 0.1827, 0.7088, 0.6939], ["O", 0.4616, 0.5129, 0.7363], ["N", 0.782, 0.05, 0.852], ["N", 0.665, 0.4688, 0.6582], ["N", 0.3612, 0.6979, 0.6419], ["Si", 0.0759, 0.68, 0.8455], ["Si", 0.6367, 0.3316, 0.9212], ["B", 0.5283, 0.4564, 0.6583], ["N", 0.8108, 0.459, 0.9147], ["N", 0.6769, 0.9483, 0.9145], ["B", 0.7797, 0.9051, 0.9216], ["Si", 0.8271, 0.523, 0.9489], ["O", 0.6475, 0.1738, 0.8446], ["Si", 0.5377, 0.8472, 0.6521], ["N", 0.0515, 0.5345, 0.732], ["N", 0.0901, 0.017, 0.7692], ["N", 0.5208, 0.5391, 0.9591], ["Si", 0.3539, 0.9273, 0.7657], ["N", 0.0572, 0.2134, 0.9602], ["Si", 0.2832, 0.5846, 0.9219], ["Si", 0.2422, 0.1098, 0.7917], ["N", 0.4094, 0.1233, 0.8596], ["Si", 0.4926, 0.6667, 0.8143], ["Si", 0.2767, 0.0395, 0.6577], ["B", 0.6391, 0.0551, 0.8544], ["O", 0.3153, 0.4531, 0.9177], ["Si", 0.0647, 0.3981, 0.7464], ["Si", 0.028, 0.5521, 0.6957], ["N", 0.7147, 0.1711, 0.6885], ["N", 0.5474, 0.3087, 0.8233], ["O", 0.22, 0.0245, 0.7271], ["O", 0.3373, 0.0414, 0.7829], ["O", 0.6039, 0.7818, 0.792], ["O", 0.4661, 0.9051, 0.7837], ["N", 0.6803, 0.2292, 0.7475], ["Si", 0.9544, 0.2205, 0.8642], ["O", 0.5132, 0.3697, 0.9169], ["N", 0.3982, 0.6945, 0.8353], ["Si", 0.3676, 0.9722, 0.9488], ["O", 0.9077, 0.5872, 0.6891], ["N", 0.9821, 0.5771, 0.9631], ["O", 0.1978, 0.4058, 0.7303], ["Si", 0.4992, 0.3841, 0.8007], ["N", 0.1749, 0.4016, 0.6376], ["Si", 0.3461, 0.54, 0.7211], ["Si", 0.4996, 0.4142, 0.717], ["N", 0.5054, 0.9591, 0.9606], ["B", 0.534, 0.2069, 0.8408], ["O", 0.3083, 0.6262, 0.9556], ["Si", 0.7979, 0.2343, 0.7725], ["Si", 0.4824, 0.8666, 0.7198], ["O", 0.3416, 0.1687, 0.6361], ["O", 0.8998, 0.996, 0.9349], ["B", 0.12, 0.1064, 0.8886], ["O", 0.0795, 0.5662, 0.8234], ["N", 0.7543, 0.0704, 0.7883], ["O", 0.593, 0.185, 0.9059], ["B", 0.108, 0.0243, 0.738], ["O", 0.6461, 0.8022, 0.8657], ["N", 0.1478, 0.9934, 0.8723], ["O", 0.0169, 0.4213, 0.6787], ["O", 0.3121, 0.2855, 0.9576], ["O", 0.0578, 0.2122, 0.6807], ["O", 0.6821, 0.3694, 0.9582], ["Si", 0.9372, 0.8935, 0.7833], ["N", 0.3612, 0.6952, 0.7316], ["O", 0.8859, 0.4904, 0.6363], ["N", 0.9095, 0.2458, 0.7422], ["O", 0.1359, 0.0188, 0.6729], ["O", 0.8575, 0.7421, 0.6369], ["N", 0.636, 0.4585, 0.7739], ["Si", 0.8585, 0.0817, 0.8164], ["N", 0.702, 0.7486, 0.9164], ["N", 0.8488, 0.3653, 0.794], ["N", 0.9166, 0.9657, 0.8132], ["O", 0.3918, 0.0864, 0.6835], ["B", 0.7761, 0.9113, 0.8606], ["O", 0.3999, 0.119, 0.9633], ["O", 0.2307, 0.7708, 0.8601], ["O", 0.8728, 0.9529, 0.6726], ["Si", 0.2032, 0.6924, 0.7313], ["N", 0.3354, 0.9682, 0.9122], ["Si", 0.1582, 0.1459, 0.9496], ["O", 0.8873, 0.8938, 0.8632], ["N", 0.8743, 0.2073, 0.6392], ["Si", 0.7168, 0.165, 0.6531], ["O", 0.6239, 0.9125, 0.74], ["Si", 0.5818, 0.7854, 0.8982], ["Si", 0.6643, 0.6853, 0.9498], ["B", 0.2682, 0.0733, 0.8517], ["B", 0.7384, 0.5978, 0.7737], ["O", 0.9317, 0.3367, 0.8804], ["Si", 0.3815, 0.0925, 0.7176], ["Si", 0.652, 0.9778, 0.9489], ["O", 0.4641, 0.4975, 0.6365], ["Si", 0.3819, 0.7749, 0.8635], ["Si", 0.3314, 0.5252, 0.6506], ["N", 0.2227, 0.8261, 0.9608], ["N", 0.1905, 0.0658, 0.8262], ["Si", 0.6135, 0.9168, 0.7754], ["O", 0.5874, 0.0102, 0.6379], ["N", 0.1611, 0.0886, 0.9165], ["O", 0.1106, 0.4247, 0.7806], ["N", 0.8356, 0.731, 0.7739], ["Si", 0.2963, 0.7886, 0.6665], ["O", 0.6696, 0.2739, 0.6371], ["O", 0.7392, 0.7023, 0.6872], ["Si", 0.0055, 0.4223, 0.8056], ["O", 0.2055, 0.7844, 0.759], ["Si", 0.1089, 0.694, 0.9397], ["O", 0.0114, 0.0273, 0.7207], ["O", 0.4932, 0.5254, 0.8103], ["N", 0.4512, 0.4375, 0.684], ["N", 0.6524, 0.8051, 0.6406], ["N", 0.1188, 0.5719, 0.9152], ["O", 0.6656, 0.8241, 0.9658], ["Si", 0.4148, 0.4128, 0.9363], ["Si", 0.1694, 0.9412, 0.9067], ["N", 0.46, 0.2571, 0.7317], ["O", 0.7939, 0.6525, 0.9601], ["Si", 0.023, 0.0541, 0.6858], ["N", 0.3765, 0.518, 0.6852], ["N", 0.4034, 0.7059, 0.8969], ["N", 0.4233, 0.9749, 0.7319], ["N", 0.2553, 0.8837, 0.6436], ["Si", 0.4604, 0.0573, 0.8874], ["B", 0.9195, 0.1178, 0.9513], ["Si", 0.7735, 0.2105, 0.72], ["N", 0.6766, 0.4729, 0.7187], ["Si", 0.6298, 0.3499, 0.7456], ["O", 0.9742, 0.2575, 0.8272], ["O", 0.0226, 0.7844, 0.8327], ["N", 0.5137, 0.9529, 0.8689], ["B", 0.7508, 0.4197, 0.644], ["N", 0.798, 0.1183, 0.961], ["N", 0.4682, 0.8577, 0.6835], ["O", 0.9659, 0.5846, 0.8696]]}, "definitions": "The barrier for holes is the channel's valence edge less the insulator's, and that for electrons is the insulator's conduction edge less the channel's. By our own rule, the glass's valence edge passes over one filled level for every 20 anions, which in oxides usually puts it 0.2 to 0.7 eV under the highest, and with nitrogen can put it further. Its conduction edge passes over up to as many empty levels that are spread over fewer than ten atoms.", "run_times": ["r²SCAN and HSE06 on the channel's crystal (4 atoms): 11 s on 16 vCPUs (Intel Xeon).", "melt, quench and vibrations of the glass with PET-MAD, 6 runs (126 atoms): 1,776 to 2,958 s each on 4 vCPUs (AMD EPYC).", "r²SCAN relaxation of the glass in the DFT code, with no result, 2 runs: 561 to 860 s each on 16 vCPUs (Intel Xeon).", "r²SCAN relaxation of the glass in the DFT code, 4 runs (126 atoms): 161 to 242 s each on 16 vCPUs (Intel Xeon).", "levels of the glass in the DFT code, once with HSE06 and twice with dielectric-dependent PBE0, 4 runs (126 atoms): 250 to 568 s each on 16 vCPUs (Intel Xeon).", "melt and quench of the insulator on the channel with PET-MAD, 10 runs (314 atoms): 845 to 1,310 s each on 16 vCPUs (AMD EPYC, Intel Xeon).", "r²SCAN relaxation of the stack in the DFT code, 10 runs (404 atoms): 379 to 2,230 s each on 16 vCPUs (Intel Xeon)."]}